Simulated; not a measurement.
{"material": "Pt₃Sn on GaN(000-1)", "family": "contacts to nitride semiconductors", "design": {"semiconductor": "GaN", "face": "(000-1)", "contact": "Pt3Sn"}, "name": "Pt₃Sn on GaN(000-1)", "semiconductor": "GaN", "semiconductor_face": "(000-1)", "contact": "Pt3Sn", "contact_structure": "relaxed from COD 1523555", "contact_space_group": "Pm-3m", "spin": "none, so any magnetic order is left out", "terminating_element": null, "segregated_element": null, "method": "Periodic cells of alternating semiconductor and contact, each with two interfaces and its own orientation of the contact, which takes the strain. The learned potential PET-MAD chose each cell's endings and arrangement. Our DFT code then relaxed all but the semiconductor's middle in r²SCAN (PAW, 480 eV). A barrier joins r²SCAN's Fermi level to the bulk's HSE06 band edges through the electrostatic potential in that middle, with spin–orbit coupling in the valence edge. It is the named face's, and the interface energy is the mean of that face's and the opposite one's. The interface energy is against the bulk semiconductor and the strained contact, whose strain energy is the learned potential's, at the chemical potentials given, which are in the middle of any range that is left free, and against the pure element for any added atoms. That with no reservoir has each cell at the potentials that favour it least, of those that the two crystals allow. A relaxation has settled once its forces are under 0.12 eV/Å and the next step promises under 0.03 eV, or once they are under 0.35 eV/Å and two steps have gained under 0.03 eV.", "check_against_measurements": {"summary": "This method failed its comparison with measurements on such contacts. Against published electron barriers of 13 contacts on GaN and AlN, it was 1.16 eV off (root mean square), though studies of n-type and p-type layers differ by more than that among themselves. Within one study, the difference between two contacts was 1.00 eV off, which is worse than the 0.42 eV of predicting none. AlGaN₂, BN, most compounds and interface energies are unchecked. That comparison came before the search was made to favour stoichiometric faces, and a rerun of most of its cases was still worse than predicting none. The calculated gaps of GaN and AlN are 3.15 and 5.61 eV, against a measured 3.43 (Liu et al., MRS Proceedings) and 6.02 (Physical Review B 82, 075208, 2010). So these values are this method's, and aren't known to be a real contact's.", "properties": {}}, "notes": ["with one cell, the barrier is that of the arrangement found, and another search could give a different one", "on this polar face the barrier is rough, as the potential's slope in the semiconductor's middle is followed in a straight line to the face", "every interface is clean and at 0 K; the search lets the outer 3 to 4 Å of each crystal mix, which for a reactive metal can take up most or all of the contact, as that may be only 11 Å thick", "the search is short and can miss the lowest arrangement, and the barriers have no image lowering or band bending", "the k-mesh is shifted to leave out the zone's centre, so states at a band's very edge aren't sampled; a negative barrier means that the Fermi level lies in the band, and its size is rough", "VASP supplied the band edges' small steps from the k-mesh to the true extrema, and the spin–orbit shift", "in choosing the cells, any more or less N than a stoichiometric face has was priced at whichever end of the semiconductor's range of chemical potentials favours it least", "the search could add or remove outer atoms, so the element that meets the contact needn't be the one that usually ends this face"], "electron_barrier_eV": 1.37, "hole_barrier_eV": 1.78, "hse06_band_gap_eV": 3.15, "interface_energy_J_per_m2": 0.61, "interface_energy_with_no_reservoir_J_per_m2": 1.01, "values_are": "means over the cells", "cells_without_a_result": 0, "barrier_standard_error_eV": 0.27, "barrier_standard_error_is": "from the 0.27 eV by which such a contact's cells usually scatter", "chemical_potentials_against_the_elements_eV": {"Ga": -0.65, "N": -0.65, "Pt": -0.28, "Sn": -0.85}, "cells": [{"contact_face": "(111)", "contact_strains_percent": [-3.0, -3.0], "area_angstrom2": 26.4, "formula": "Ga26N24Pt18Sn6", "electron_barrier_eV": 1.37, "hole_barrier_eV": 1.78, "interface_energy_J_per_m2": 0.61, "rough_electron_barrier_at_the_opposite_face_eV": 1.74, "k_mesh": [6, 6, 1], "largest_force_eV_per_angstrom": 0.112, "relaxation_settled": true, "thickest_mixed_layer_angstrom": 0.0, "contact_atoms": 24, "contact_atoms_over_3.6_angstrom_from_the_semiconductors": 17, "structure_from_the_learned_potential": {"lattice_angstrom": [[4.783, 2.761, 0.0], [-4.783, 2.761, 0.0], [1.598, -0.924, 37.303]], "species": ["Sn", "Pt", "Pt", "Pt", "Sn", "Pt", "Pt", "Pt", "Ga", "Ga", "Ga", "N", "N", "N", "Ga", "Ga", "Ga", "N", "N", "N", "Ga", "Ga", "Ga", "N", "N", "N", "Ga", "Ga", "Ga", "N", "N", "N", "Ga", "Ga", "Ga", "N", "N", "N", "Ga", "Ga", "Ga", "N", "N", "N", "Ga", "Ga", "Ga", "N", "N", "N", "Ga", "Ga", "Ga", "N", "N", "N", "Ga", "Ga", "Pt", "Pt", "Pt", "Sn", "Pt", "Pt", "Pt", "Sn", "Pt", "Pt", "Sn", "Pt", "Pt", "Pt", "Sn", "Pt"], "cartesian_positions_angstrom": [[-3.189, 3.682, -15.552], [-0.723, 2.264, -15.743], [1.584, 3.764, -15.742], [-0.867, 5.012, -15.742], [3.185, 3.682, -13.47], [-1.573, 3.534, -13.122], [0.909, 2.396, -13.121], [0.656, 5.114, -13.124], [-4.732, 2.739, -10.715], [-1.602, 2.809, -10.715], [1.556, 2.723, -10.715], [3.189, 3.678, -10.146], [0.001, 3.677, -10.018], [1.595, 0.916, -9.999], [-1.594, 0.917, -8.14], [-0.0, 3.679, -8.076], [1.595, 0.917, -8.066], [4.771, 2.763, -7.462], [1.603, 2.765, -7.462], [-1.593, 2.744, -7.462], [-1.593, 2.754, -5.507], [-0.005, 0.002, -5.507], [1.599, 2.764, -5.507], [-3.188, 3.68, -4.876], [3.188, 3.68, -4.866], [-0.0, 3.681, -4.875], [-3.188, 3.682, -2.917], [3.188, 3.682, -2.917], [0.0, 3.682, -2.917], [-1.594, 2.761, -2.277], [0.0, 0.0, -2.277], [1.594, 2.761, -2.277], [-1.594, 2.761, -0.32], [0.0, 0.0, -0.32], [1.594, 2.761, -0.32], [-3.188, 3.682, 0.32], [3.188, 3.682, 0.32], [0.0, 3.682, 0.32], [-3.188, 3.682, 2.277], [3.188, 3.682, 2.277], [0.0, 3.682, 2.277], [-1.594, 2.761, 2.917], [0.0, 0.0, 2.917], [1.594, 2.761, 2.917], [-1.594, 2.764, 4.865], [0.001, 0.003, 4.868], [1.595, 2.764, 4.873], [-3.187, 3.675, 5.508], [3.196, 3.69, 5.508], [-0.008, 3.687, 5.508], [3.127, 3.655, 7.458], [0.057, 3.648, 7.457], [1.599, 0.991, 7.458], [1.593, 2.764, 8.095], [-0.0, 0.003, 8.076], [-1.594, 2.765, 8.101], [0.002, 0.01, 9.936], [-1.591, 2.769, 9.968], [-3.203, 2.705, 11.85], [-0.842, 4.197, 11.85], [-0.726, 1.408, 11.853], [1.599, 2.771, 12.135], [0.802, 4.158, 14.39], [0.795, 1.383, 14.39], [3.201, 2.766, 14.391], [-1.589, 2.77, 14.406], [-0.002, 2.77, 16.782], [-2.385, 1.381, 16.783], [0.001, 0.003, 16.868], [2.389, 1.378, 16.783], [-3.179, 2.732, 19.198], [-0.827, 4.147, 19.2], [1.595, 2.761, 19.139], [-0.777, 1.402, 19.201]]}, "structure_relaxed_in_r2scan": {"lattice_angstrom": [[4.783, 2.761, 0.0], [-4.783, 2.761, 0.0], [1.571, -0.92, 37.438]], "species": ["Sn", "Pt", "Pt", "Pt", "Sn", "Pt", "Pt", "Pt", "Ga", "Ga", "Ga", "N", "N", "N", "Ga", "Ga", "Ga", "N", "N", "N", "Ga", "Ga", "Ga", "N", "N", "N", "Ga", "Ga", "Ga", "N", "N", "N", "Ga", "Ga", "Ga", "N", "N", "N", "Ga", "Ga", "Ga", "N", "N", "N", "Ga", "Ga", "Ga", "N", "N", "N", "Ga", "Ga", "Ga", "N", "N", "N", "Ga", "Ga", "Pt", "Pt", "Pt", "Sn", "Pt", "Pt", "Pt", "Sn", "Pt", "Pt", "Sn", "Pt", "Pt", "Pt", "Sn", "Pt"], "cartesian_positions_angstrom": [[-3.188, 3.687, -15.46], [-0.7, 2.253, -15.841], [1.596, 3.796, -15.845], [-0.887, 5.006, -15.832], [3.183, 3.685, -13.48], [-1.562, 3.506, -13.124], [0.924, 2.429, -13.132], [0.618, 5.118, -13.132], [-4.73, 2.731, -10.716], [-1.6, 2.817, -10.71], [1.542, 2.723, -10.716], [3.187, 3.678, -10.154], [-0.001, 3.678, -9.993], [1.592, 0.917, -9.992], [-1.595, 0.918, -8.146], [-0.001, 3.679, -8.066], [1.593, 0.918, -8.065], [4.768, 2.767, -7.453], [1.607, 2.766, -7.453], [-1.596, 2.743, -7.454], [-1.595, 2.752, -5.505], [-0.007, 0.003, -5.504], [1.6, 2.764, -5.504], [-3.189, 3.68, -4.87], [3.188, 3.68, -4.858], [-0.001, 3.681, -4.87], [-3.188, 3.682, -2.917], [3.188, 3.682, -2.917], [0.0, 3.682, -2.917], [-1.594, 2.761, -2.277], [0.0, 0.0, -2.277], [1.594, 2.761, -2.277], [-1.594, 2.761, -0.32], [0.0, 0.0, -0.32], [1.594, 2.761, -0.32], [-3.188, 3.682, 0.32], [3.188, 3.682, 0.32], [0.0, 3.682, 0.32], [-3.188, 3.682, 2.277], [3.188, 3.682, 2.277], [0.0, 3.682, 2.277], [-1.594, 2.761, 2.917], [0.0, 0.0, 2.917], [1.594, 2.761, 2.917], [-1.593, 2.763, 4.863], [0.001, 0.002, 4.868], [1.595, 2.763, 4.87], [-3.185, 3.677, 5.503], [3.194, 3.689, 5.504], [-0.006, 3.685, 5.503], [3.127, 3.654, 7.456], [0.059, 3.646, 7.455], [1.6, 0.993, 7.454], [1.596, 2.764, 8.107], [0.002, 0.003, 8.059], [-1.593, 2.764, 8.098], [0.006, 0.004, 9.913], [-1.592, 2.766, 9.964], [-3.204, 2.729, 11.836], [-0.816, 4.184, 11.832], [-0.748, 1.388, 11.832], [1.599, 2.768, 12.136], [0.779, 4.15, 14.386], [0.81, 1.363, 14.388], [3.207, 2.783, 14.383], [-1.59, 2.766, 14.43], [0.008, 2.778, 16.782], [-2.38, 1.38, 16.782], [0.005, 0.007, 16.936], [2.388, 1.386, 16.784], [-3.178, 2.711, 19.209], [-0.852, 4.152, 19.211], [1.588, 2.761, 19.243], [-0.767, 1.418, 19.205]]}}], "notes_on_the_results": {"notes": ["the search could add or remove atoms at the chemical potentials given, as if from a reservoir, and the interface energy includes what that gained; had the two crystals been their only source, with pure elements left over, the same cells would give 1.01 J/m², or less if those elements reacted in turn"]}, "run_times": ["structure search with the learned potential PET-MAD, 2 runs (74 to 124 atoms): 568 to 855 s each on 16 vCPUs (AMD EPYC).", "r²SCAN relaxation in our DFT code (74 atoms): 99 s on 16 vCPUs (AMD EPYC).", "r²SCAN single point in our DFT code (74 atoms): 285 s on 16 vCPUs (Intel Xeon)."]}